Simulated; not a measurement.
{"formula": "Pt7GaGe2Bi2", "space_group": "I4/mmm", "property": "relaxed structure and formation energy", "method": {"name": "r²SCAN", "program": "dft", "known_error": "On alloys and other crystals with few anions or none in our tests, it missed measured formation enthalpies by 0.05 eV per atom and volumes by 1.5% on average. Its competing phases and elements may have used any of our builds. Put on one zero, their energies agreed within 0.13 meV per atom in nine of ten, but about one magnetic run in fifty ended in another state."}, "notes": ["A learned potential took the relaxation's first steps, and DFT finished it. No distortion of lower symmetry was looked for, except any that an order of spins or orbitals brings, so the crystal may be unstable against one.", "The values with spin–orbit coupling rest on a further run, with no atom moved. All the others leave it out. In our tests on four compounds of Pb, formation energies lay 0.12 eV per atom below measured enthalpies on average without the coupling, and 0.03 below with it.", "The hull is built from a list of measured and predicted phases of these elements, in the same method. Most of those were relaxed by a learned potential and then loosely by DFT, which in a few left the potential's cell as it was.", "In our tests the cohesive energies of 22 transition metals missed by 0.4 eV per atom on average, and a compound carries its elements' errors in proportion.", "Without spin–orbit coupling, which lowers free atoms of Tl, Pb, Bi and Po, the cohesive energy is too high.", "The states at the Fermi level are averaged over about 0.1 eV.", "A label such as Pt1 counts that element's sites, in the structure's order.", "Our list of phases has no other structure of this formula, so none was compared."], "structure": {"cell": {"a": 3.924, "c": 30.403}, "sites": [["Pt", "2a", 0, 0, 0], ["Pt", "4e", 0, 0, 0.1957], ["Pt", "8g", 0, 0.5, 0.0654], ["Ga", "2b", 0, 0, 0.5], ["Ge", "4e", 0, 0, 0.1158], ["Bi", "4e", 0, 0, 0.2895]], "relaxed_in": "r²SCAN", "before_relaxation": {"source": "a calculated one from the Alexandria database", "space_group": "I4/mmm", "cell": {"a": 3.96, "c": 30.701}, "sites": [["Pt", "2a", 0, 0, 0], ["Pt", "4e", 0, 0, 0.1956], ["Pt", "8g", 0, 0.5, 0.0654], ["Ga", "2b", 0, 0, 0.5], ["Ge", "4e", 0, 0, 0.116], ["Bi", "4e", 0, 0, 0.2893]]}}, "values": {"formation_energy_eV_per_atom": -0.348, "energy_above_hull_meV_per_atom": 87, "cohesive_energy_eV_per_atom": 4.93, "band_gap_eV": 0.0, "states_at_fermi_level_per_eV_per_atom": 0.5, "unenhanced_sommerfeld_coefficient_mJ_per_K2_per_mol_of_atoms": 1.18, "density_g_per_cm3": 14.18, "volume_Å3_per_atom": 19.5, "magnetic_order": "none", "formation_energy_with_spin_orbit_eV_per_atom": -0.293, "band_gap_with_spin_orbit_eV": 0.0, "states_at_fermi_level_with_spin_orbit_per_eV_per_atom": 0.57, "dimensions_of_bonding": 3, "is_polar": false, "nearest_neighbours_Å": {"Pt–Ge": 2.43, "Pt–Ga": 2.77, "Pt–Bi": 2.81}, "neighbours": {"Pt1": "4 Ga at 2.77 Å and 8 Pt at 2.79 Å [cuboctahedron]", "Pt2": "1 Ge at 2.43 Å and 5 Bi (4 at 2.81 and 1 at 2.85 Å)", "Pt3": "2 Ge at 2.49 Å (104° apart), 6 Pt (4 at 2.77 and 2 at 2.79 Å) and 2 Ga at 2.79 Å", "Ga": "12 Pt (4 at 2.77 and 8 at 2.79 Å) [cuboctahedron]", "Ge": "5 Pt (1 at 2.43 and 4 at 2.49 Å)", "Bi": "5 Pt (4 at 2.81 and 1 at 2.85 Å) [square pyramid]"}, "shortest_distances_of_other_pairs_Å": {"Bi–Bi": 3.67, "Ga–Ga": 3.92, "Ge–Ge": 3.92, "Ge–Bi": 4.0}, "lowest_mixture_of_other_formulas": [{"formula": "Pt4GaGe", "space_group": "P4/mmm", "share_of_atoms": 0.5, "formation_energy_eV_per_atom": -0.518, "structure_is_by_analogy": true}, {"formula": "PtBi2", "space_group": "Pbca", "share_of_atoms": 0.25, "formation_energy_eV_per_atom": -0.276, "structure_is_from": "the Materials Project"}, {"formula": "Pt2Ge", "space_group": "I4/mmm", "share_of_atoms": 0.25, "formation_energy_eV_per_atom": -0.428, "structure_is_by_analogy": true}], "energy_above_that_mixture_meV_per_atom": 87}, "notes_on_the_results": {"notes": ["The formation energy is relative to fcc Pt, α-Ga, diamond Ge and rhombohedral Bi.", "No lower state came from starting with parallel spins."]}, "run_times": {"relaxation_and_ground_state": ["The learned potential PET-MAD, first guess at the structure, which DFT may not use (12 atoms): 14 s on 4 vCPUs (Intel Xeon).", "r²SCAN single point, 5 runs (12 atoms): from 12 s (49 k-points, spin-polarised) to 33 s (243 k-points, spin-polarised, light settings) on 4 vCPUs (Intel Xeon), summing to 2.0 min.", "r²SCAN relaxation, 2 runs (12 atoms, 5 steps): 12 s (200 k-points) and 21 s (400 k-points) on 16 vCPUs (Intel Xeon).", "r²SCAN single point with band energies (12 atoms, 200 k-points, bands at 119 k-points): 22 s on 16 vCPUs (Intel Xeon).", "r²SCAN single point with density of states (12 atoms, 81 k-points, 648-point k-mesh for the density of states): 33 s on 4 vCPUs (Intel Xeon).", "r²SCAN+SOC single point with density of states (12 atoms, 81 k-points, 648-point k-mesh for the density of states): 36 s on 16 vCPUs (Intel Xeon).", "Together these used 35 vCPU-minutes."]}}